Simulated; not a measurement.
{"formula": "CaNb2O3(PO4)2", "space_group": "C2/c", "property": "band gap under pressure", "method": {"name": "r²SCAN, from cells of slightly less and more volume with the shape and atoms relaxed, at 0 K", "program": "dft", "known_error": "In our tests of r²SCAN on nine mostly stiff crystals without moments, the gap's dE/d ln V was on average 1.0 eV from the measured one and its dE/dP 7 meV per GPa, though a soft crystal's error per GPa can be many times that."}, "notes": ["The remaining notes are on the crystal's structure and ground state.", "In a wide-gap oxide of Ti, V, Nb, Ta, Mo or W, the gap in r²SCAN is typically 0 to 15% below the measured edge of absorption, by our tests."], "values": {"gap_slope_with_pressure_meV_per_GPa": 46.2, "gap_slope_with_log_volume_eV": -4.11, "least_direct_gap_slope_with_log_volume_eV": -4.05, "hydrostatic_bulk_modulus_GPa": 88.9}, "structure": {"cell": {"a": 14.952, "b": 10.811, "c": 5.231, "beta": 93.72}, "sites": [["Ca", "4e", 0, 0.106, 0.25], ["Nb", "8f", 0.1246, 0.3804, 0.2377], ["P", "8f", 0.1476, 0.1671, 0.7452], ["O", "4e", 0, 0.3327, 0.25], ["O", "8f", 0.0842, 0.0689, 0.6342], ["O", "8f", 0.1117, 0.4751, 0.9267], ["O", "8f", 0.1191, 0.2141, 0.006], ["O", "8f", 0.1495, 0.2752, 0.5526], ["O", "8f", 0.2439, 0.1155, 0.7862]], "relaxed_in": "r²SCAN", "starting_structure": "a calculated one from the Materials Project"}, "ground_state": {"method": "r²SCAN", "program": "dft", "energy_above_hull_meV_per_atom": 0, "band_gap_eV": 3.11, "magnetic_order": "none"}, "notes_on_the_results": {"notes": ["With 2% less and more volume (steps of 0.02 in ln V), and the shape and atoms relaxed, the pressure changes by +1.82 and −1.74 GPa, which is a bulk modulus of 88.9 GPa. Each 1% of volume changes a by 0.15%, b by 0.49% and c by 0.34%, and the angles too.", "The r²SCAN gap changes by +83 meV when squeezed and by −81 meV when stretched, so dE/d ln V is −4.11 eV and dE/dP is 46.2 meV per GPa.", "The least direct gap changes by +80 meV when squeezed and by −82 meV when stretched, so its dE/d ln V is −4.05 eV and its dE/dP is 45.5 meV per GPa."]}, "run_times": {"this_property": ["r²SCAN relaxation in a fixed cell, 7 runs (32 atoms, 96 k-points): from 22 s (4 steps) to 97 s (6 steps) on 16 vCPUs, summing to 5.3 min.", "r²SCAN single point with band energies, 3 runs (32 atoms, 30 k-points, bands at 33 k-points): 10 to 14 s each on 16 vCPUs (AMD EPYC), summing to 37 s.", "Together these used 94 vCPU-minutes."]}}